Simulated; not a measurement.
{"formula": "Ca2SnSe3", "space_group": "Immm", "property": "lattice thermal conductivity", "of": {"temperature_K": 300}, "method": {"name": "harmonic phonons by finite displacements in r²SCAN+rVV10", "program": "Our DFT code for the forces and phonopy 4.13 for the interpolation, with our own scripts for the force constants and sums", "known_error": "In our tests of r²SCAN, 11 of 136 crystals with a measured structure had an imaginary mode, and in 7 crystals whose lowest mode was at 20i to 73i cm⁻¹, VASP's lay within 9 cm⁻¹ of it."}, "notes": ["The values leave out spin–orbit coupling.", "The remaining notes are on the crystal's structure and ground state.", "The gap in r²SCAN+rVV10 is typically 20 to 30% too narrow, by our tests."], "caution": "Some of these results are doubtful; see the notes after them.", "structure": {"cell": {"a": 4.2, "b": 5.942, "c": 12.692}, "sites": [["Ca", "4i", 0, 0, 0.3346], ["Sn", "2a", 0, 0, 0], ["Se", "2d", 0.5, 0, 0.5], ["Se", "4j", 0.5, 0, 0.1707]], "relaxed_in": "r²SCAN+rVV10", "starting_structure": "a calculated one from the Alexandria database"}, "values": {"conductivity_W_per_m_K": null}, "ground_state": {"method": "r²SCAN+rVV10", "program": "our DFT code", "energy_above_hull_meV_per_atom": 39, "magnetic_order": "none"}, "notes_on_the_results": {"notes": ["No conductivity was calculated, since the Boltzmann equation needs every phonon to be real.", "There are imaginary modes at 3 of the 5 wavevectors that were calculated. The lowest calculated mode is 15i cm⁻¹ at Γ. It has 66% of its kinetic energy on Se and 34% on Sn, and moves the atoms mostly along b. Se moves furthest. So the crystal would probably distort at 0 K, unless zero-point motion prevents it. Heat can make such a structure stable, which harmonic phonons can't show."]}, "run_times": {"this_property": ["Our DFT code, r²SCAN+rVV10 single point, 9 runs (6 atoms, 192 k-points): 24 to 31 s each on 4 vCPUs (AMD EPYC), summing to 3.9 min.", "Our DFT code, r²SCAN+rVV10 single point, 23 runs (12 atoms, 96 k-points): 12 to 24 s each on 16 vCPUs (AMD EPYC), summing to 5.6 min.", "Our DFT code, r²SCAN DFPT permittivity and Born charges with their ground state (6 atoms, 120 k-points, 540-point k-mesh for the density and further k-points of its own for the field's response): 21 s on 16 vCPUs (AMD EPYC).", "phonopy, phonon spectrum and thermal properties from given force constants (6 atoms): 2 s on 4 vCPUs (Intel Xeon).", "phonopy, phonon density of states from given force constants (6 atoms): 2 s on 4 vCPUs (Intel Xeon).", "Together these used 1.8 vCPU-hours."]}}